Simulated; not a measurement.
{"formula": "LuNbN2", "space_group": "P6_3/mmc", "property": "spin–orbit splittings at the band edges", "method": {"name": "r²SCAN with spin–orbit coupling", "program": "dft", "known_error": "In our tests on 11 semiconductors with no atom heavier than tellurium, r²SCAN's split-off energies were typically 5% under the measured ones (in Carrier and Wei, arXiv:cond-mat/0403409), while its gaps are usually too narrow, and its spin splittings have had only one test against measurement (Sakano et al., arXiv:1205.3005)."}, "notes": ["The bands, and so the gap, were made self-consistent with spin–orbit coupling, with no atom moved.", "The crystal has an inversion, which with time reversal keeps every level twofold, so no band's spins are split."], "caution": "Some of these results are doubtful; see the notes after them.", "values": {"r²SCAN_gap_without_the_coupling_eV": 0.32, "r²SCAN_gap_with_the_coupling_eV": 0.24, "valence_top_at": "Γ", "conduction_bottom_at": "Γ", "valence_spin_splitting_meV": 0, "valence_spin_splitting_coefficient_α_eV_Å": 0, "conduction_spin_splitting_meV": 0, "conduction_spin_splitting_coefficient_α_eV_Å": 0}, "structure": {"cell": {"a": 3.145, "c": 10.876}, "sites": [["Lu", "2a", 0, 0, 0], ["Nb", "2c", "1/3", "2/3", 0.25], ["N", "4f", "1/3", "2/3", 0.6282]], "relaxed_in": "r²SCAN", "starting_structure": "a calculated one, made by putting other elements into a structure from the Materials Project or the Crystallography Open Database and relaxing it with the learned potential PET-OMat"}, "ground_state": {"method": "r²SCAN", "program": "dft", "energy_above_hull_meV_per_atom": 0, "magnetic_order": "none"}, "notes_on_the_results": {"notes": ["In so narrow a gap the coupling may have inverted the bands, which this calculation doesn't check.", "Without the coupling, neither edge is a threefold level that lies clear of the other bands, so no split-off energy is given.", "The remaining notes are on the crystal's structure and ground state.", "In r²SCAN, a gap as narrow as this crystal's is often half the real one, or less."]}, "run_times": {"this_property": ["r²SCAN+SOC single point with band energies (8 atoms, 243 k-points, with a search for the band edges over many further k-points): 6 s on 16 vCPUs (Intel Xeon)."]}}